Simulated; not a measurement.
{"title": "The resistivity that dilute Os adds to Ir", "method": "Plane-wave PAW DFT in our DFT code, at 570 eV with a Fermi–Dirac smearing of 0.1 eV. In a small cell of 64 sites, r²SCAN relaxed each defect from one or more shaken starts with no symmetry, and the lowest end was searched for lower electronic and magnetic states in each functional but LAK, which is run without spin, and only where r²SCAN finds no moment. A moment that gains under 0.01 eV is dropped. That form, and up to two within 0.2 eV of it, were then relaxed with their symmetry held in a large cell of 216 sites at the crystal's own lattice, which chose between them. The resistivity is that of a lone defect in the infinite metal, to all orders in the large cell's self-consistent potential (on 4×4×4 k-points), and is averaged over its equivalent sites and orientations. One at.% is one defect for each 100 of the crystal's atoms. PBEsol, RPBE and LAK take the same structure, scaled to their own volume of the crystal. It's the cold, dilute limit, with no phonons, clusters or Kondo effect, and with no spin–orbit coupling unless that is named.", "our tests": "In our r²SCAN tests on about ten symmetric defects in six good metals, a denser mesh or a smearing of 0.04 eV changed the resistivity by at most 2%, and a cell of half the size by at most 4% (or 5% for one very weak scatterer). On 28 impurities' places, about twice as many fresh starts of the same kinds found nothing lower by more than about 0.01 eV, but other kinds of start often did. The functionals' spread is no bound on the error. Where H, B, C, N, O, F, P, S, Cl or Ar stands for a host atom, it was also searched from farther off that site. That found a lower form or pair at about one site in five, as their records say. Other guests had that search only in a few roomy hosts. About 600 of the searched sites also had a wider search in VASP, which led to a still lower form or pair at about 4% of them, so some of the rest probably have one too.", "lab check": "This method passed its lab check on elemental metals. The main method differed from the measured residual resistivities of 67 solutes and vacancies, in 12 elemental metals, by 30% on average, where our limit for passing is 35%. The 6 vacancies were off by a factor of 1.6 on average (5 too high), and the 12 solutes in cobalt by a factor of 1.6 on average (11 too low). The worst was a magnetic solute, too low by a factor of 4.9 in r²SCAN, but within a quarter in three other functionals. The main method differed from 6 less certain values, among them Ru's only two, by a factor of 2.3 on average. We found no measurement for Rh, Ir or a compound.", "host": {"formula": "Ir", "structure": "fcc", "space group": "Fm-3m (225)", "a, b and c in r²SCAN, Å": [3.846, 3.846, 3.846]}, "defects": [{"defect": "Os on the Ir site", "the added resistivity in the dilute limit, in µΩ·cm per at.%, as a mean over directions": {"r²SCAN": 0.481, "PBEsol": 0.448, "RPBE": 0.472, "LAK": 0.542}, "the methods' range, as % of their mean": 19, "that resistivity from the small cell, in r²SCAN": {"relaxed": 0.44, "with the host's atoms left on their sites": 0.36, "relaxed, with spin–orbit coupling": 0.539}, "the relaxed defect, in r²SCAN": {"nearest atoms' distances from it, Å (and those of their sites in the perfect crystal)": ["12 Ir at 2.70 (2.72)"], "largest move of a host atom, Å": 0.01, "swelling of the crystal at a fixed number of sites, Å³, from the stress": -0.2, "Bader charge, e": 0.35}, "search": {"starts": 1}, "doubts": ["Some of these results are doubtful; see the notes after them."], "notes_on_the_results": {"doubts": ["Spin–orbit coupling, which these values lack, raises the small cell's by 23%."]}}], "series": ["The resistivity of Os in place of an atom in conductors for wiring", "The resistivity of foreign atoms on the Ir site of Ir"], "structures, in r²SCAN": {"crystal": {"primitive vectors, Å": [[0.0, 1.9228, 1.9228], [1.9228, 0.0, 1.9228], [1.9228, 1.9228, 0.0]], "atoms, Å": ["Ir 0 0 0"], "supercell, in primitive vectors": [[6, 0, 0], [0, 6, 0], [0, 0, 6]]}, "Os on the Ir site": {"place in the crystal, Å": [0.0, 0.0, 0.0], "nearest atoms, from there": ["Os 0 0 0", "Ir 1.913 1.913 0", "Ir -1.913 -1.913 0", "Ir 1.913 0 1.913", "Ir 0 -1.913 1.913", "Ir -1.913 0 -1.913", "Ir 0 1.913 -1.913", "Ir 0 1.913 1.913", "Ir -1.913 0 1.913", "Ir -1.913 1.913 0", "Ir 0 -1.913 -1.913", "Ir 1.913 0 -1.913", "Ir 1.913 -1.913 0", "Ir 0 0 3.848", "Ir 0 3.848 0", "Ir -3.848 0 0", "Ir 3.848 0 0", "Ir 0 -3.848 0", "Ir 0 0 -3.848"]}}, "run_times": ["r²SCAN relaxation of the perfect crystal in our DFT code (1 atoms): 4 s on 8 vCPUs (AMD EPYC).", "r²SCAN relaxations from several starts, without symmetry, in our DFT code (64 atoms): 1,571 s on 16 vCPUs (Intel Xeon).", "r²SCAN search for lower electronic states in our DFT code (64 atoms): 731 s on 16 vCPUs (Intel Xeon).", "PBEsol stresses of the perfect crystal, for its volume, in our DFT code (1 atoms): 7 s on 8 vCPUs (AMD EPYC).", "PBEsol search for lower electronic states in our DFT code (64 atoms): 266 s on 16 vCPUs (Intel Xeon 6975P-C).", "RPBE stresses of the perfect crystal, for its volume, in our DFT code (1 atoms): 7 s on 8 vCPUs (AMD EPYC).", "RPBE search for lower electronic states in our DFT code (64 atoms): 1,072 s on 16 vCPUs (Intel Xeon Platinum 8259CL).", "r²SCAN relaxation in our DFT code (216 atoms): 170 s on 16 vCPUs (Intel Xeon).", "r²SCAN residual resistivity in our DFT code, 3 runs (64 to 216 atoms): 62 to 932 s each on 16 vCPUs (Intel Xeon, Intel Xeon 6975P-C, Intel Xeon Platinum 8488C).", "PBEsol residual resistivity in our DFT code (216 atoms): 643 s on 16 vCPUs (Intel Xeon 6975P-C).", "RPBE residual resistivity in our DFT code (216 atoms): 643 s on 16 vCPUs (Intel Xeon 6975P-C).", "LAK stresses of the perfect crystal, for its volume, in our DFT code (1 atoms): 8 s on 8 vCPUs (AMD EPYC).", "LAK residual resistivity in our DFT code (216 atoms): 902 s on 16 vCPUs (AMD EPYC 9755).", "r²SCAN+SOC residual resistivity in our DFT code (64 atoms): 592 s on 16 vCPUs (Intel Xeon).", "r²SCAN single point on the perfect supercell in our DFT code, 2 runs (64 to 216 atoms): 8 to 52 s each on 16 vCPUs (AMD EPYC).", "PBEsol single point on the perfect supercell in our DFT code (216 atoms): 41 s on 16 vCPUs (AMD EPYC).", "RPBE single point on the perfect supercell in our DFT code (216 atoms): 55 s on 16 vCPUs (AMD EPYC).", "r²SCAN stresses of the perfect crystal, for its volume, in our DFT code (1 atoms): 6 s on 8 vCPUs (AMD EPYC)."]}